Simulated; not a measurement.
{"material": "monolayer PtS₂ on Ti₃C₂Cl₂", "family": "contacts to monolayer semiconductors", "design": {"channel": "PtS2", "contact": "Ti3C2Cl2", "face": null}, "system": "monolayer PtS₂ on Ti₃C₂Cl₂", "channel": "PtS₂", "contact": "Ti₃C₂Cl₂", "contact_structure": "chlorine-ended MXene", "contact_face": "(0001)", "method": "One unstrained sheet on a slab of the contact, relaxed in r²SCAN+rVV10 by our DFT code, with 0.1 eV of Gaussian smearing, from a structure that the learned potential PET-MAD had chosen and relaxed. The free sheet's HSE06 band edges, with spin–orbit shifts from r²SCAN in VASP, are placed by the electrostatic potential at the sheet's innermost atoms. The values are the cells' weighted mean.", "check_against_measurements": {"summary": "Against published spectra of 18 monolayers on clean conductors (such as those of Bruix et al.), hole barriers were 0.20 eV off (root mean square, and 0.64 at worst), and the change from one channel to another 0.13 eV off, while three monolayer transistors' electron barriers (Xing et al. and Liu et al.) were 0.16 to 0.63 eV under the calculated ones. The change from one contact to another is much less sure: in those spectra it was 0.23 eV off, no better than predicting no change (0.20), and in devices, mostly of thicker flakes that were calculated as one sheet, it was 0.34 eV off against 0.42, a gain that rests on one laboratory's series, with only 5 of 14 large calculated changes measured at half their size or more. One more measured contact gave no result, as its relaxation didn't settle. A later comparison, with one spectrum each of MoSSe, WSSe, PtTe₂, phosphorene, arsenene and PbI₂ (such as that of Sakano et al.), was worse: their hole barriers were 0.38 eV off (0.73 for phosphorene), and a change of channel 0.41 eV, against 0.73 for predicting none. Beyond those, only the dichalcogenides of Mo and W, PtSe₂, InSe and GaSe were compared. The other properties, the metallic compounds and most of the other contacts weren't.", "properties": {"electron barrier": {"bar": "missed, with an error of 0.23 eV in a change of contact in spectra, against 0.20 for predicting no change, though it met the bar in devices and, over all the spectra, for a change of channel", "least_change_taken_as_resolved": "0.45 eV"}, "hole barrier": {"bar": "missed, with an error of 0.23 eV in a change of contact in spectra, against 0.20 for predicting no change, though it met the bar in devices and, over all the spectra, for a change of channel", "least_change_taken_as_resolved": "0.45 eV"}}, "failed": {"a barrier's change between two contacts, against spectra": "an error in a change of 0.23 eV, against a bar of 0.40 and 0.20 for predicting no change, though it beat that against devices"}}, "limits": "This is an ideal, clean and static contact to an undoped sheet, unlike a metal that is evaporated straight onto one. The free sheet's edges are moved rigidly, which leaves out the contact's screening of the gap and the mixing of their states. Barriers read from transistors can be far lower. Only pure Fe, Co and Ni have spin, and no charge density wave is looked for, though a contact's free top layer can relax into one. The sheet can shift one thin slab's work function by up to about 0.3 eV.", "definitions": "The electron barrier is the sheet's conduction edge less the Fermi level, and the hole barrier the Fermi level less its valence edge. The spacing is between the two facing planes of atoms. The work of separation parts the two without letting either relax.", "free_sheet": {"structure": "1T", "lattice_A": [3.523, 3.523], "ionisation_energy_eV": 6.964, "electron_affinity_eV": 4.313}, "values": {"electron_barrier_eV": 0.441, "hole_barrier_eV": 2.209, "work_function_of_slab_underside_eV": 4.507, "vacuum_level_change_on_adding_sheet_eV": 0.253, "rigid_work_of_separation_J_per_m2": 0.246, "spacing_between_outer_planes_A": 3.344}, "cells": [{"contact_thickness": "1 layer", "contact_strains": [0.0009, 0.0009], "area_A2": 139.76, "weight": 1, "values": {"electron_barrier_eV": 0.441, "hole_barrier_eV": 2.209, "work_function_of_slab_underside_eV": 4.507, "vacuum_level_change_on_adding_sheet_eV": 0.253, "rigid_work_of_separation_J_per_m2": 0.246, "spacing_between_outer_planes_A": 3.344}, "largest_force_eV_per_A": 0.005, "structure_from_learned_potential": {"cell_A": [[-3.523, 12.205, 0.0], [-8.808, -9.154, 0.0], [0.0, 0.0, 27.843]], "symbols": ["Pt", "S", "S", "Pt", "S", "S", "Pt", "S", "S", "Pt", "S", "S", "Pt", "S", "S", "Pt", "S", "S", "Pt", "S", "S", "Pt", "S", "S", "Pt", "S", "S", "Pt", "S", "S", "Pt", "S", "S", "Pt", "S", "S", "Pt", "S", "S", "Cl", "Cl", "Cl", "Cl", "Cl", "Cl", "Cl", "Cl", "Cl", "Cl", "Cl", "Cl", "Cl", "Cl", "Cl", "Cl", "Ti", "Ti", "Ti", "Ti", "Ti", "Ti", "Ti", "Ti", "Ti", "Ti", "Ti", "Ti", "Ti", "Ti", "Ti", "Ti", "C", "C", "C", "C", "C", "C", "C", "C", "C", "C", "C", "C", "C", "C", "C", "C", "Ti", "Ti", "Ti", "Ti", "Ti", "Ti", "Ti", "Ti", "Ti", "Ti", "Ti", "Ti", "Ti", "Ti", "Ti", "Ti", "C", "C", "C", "C", "C", "C", "C", "C", "C", "C", "C", "C", "C", "C", "C", "C", "Ti", "Ti", "Ti", "Ti", "Ti", "Ti", "Ti", "Ti", "Ti", "Ti", "Ti", "Ti", "Ti", "Ti", "Ti", "Ti", "Cl", "Cl", "Cl", "Cl", "Cl", "Cl", "Cl", "Cl", "Cl", "Cl", "Cl", "Cl", "Cl", "Cl", "Cl", "Cl"], "positions_A": [[-11.84, -6.318, 19.593], [-11.84, -4.279, 20.84], [-10.084, -5.296, 18.347], [-13.6, -3.268, 19.583], [-13.593, -1.234, 20.837], [-11.839, -2.249, 18.338], [-15.353, -0.219, 19.583], [-15.353, 1.814, 20.842], [-13.587, 0.806, 18.345], [-10.077, -3.267, 19.586], [-10.075, -1.234, 20.84], [-8.315, -2.256, 18.336], [-11.832, -0.217, 19.585], [-11.83, 1.818, 20.839], [-10.07, 0.799, 18.337], [-13.592, 2.836, 19.592], [-13.597, 4.876, 20.843], [-11.834, 3.86, 18.344], [-8.313, -0.224, 19.585], [-8.317, 1.813, 20.837], [-6.55, 0.788, 18.347], [-10.072, 2.833, 19.582], [-10.075, 4.872, 20.833], [-8.314, 3.848, 18.335], [-11.837, 5.889, 19.584], [-11.837, 7.926, 20.836], [-10.074, 6.903, 18.334], [-4.788, -0.224, 19.592], [-4.795, 1.814, 20.843], [-3.027, 0.801, 18.359], [-6.554, 2.828, 19.585], [-6.554, 4.866, 20.834], [-4.798, 3.848, 18.347], [-8.312, 5.884, 19.579], [-8.309, 7.919, 20.832], [-6.55, 6.901, 18.334], [-10.074, 8.933, 19.58], [-10.076, 10.965, 20.839], [-8.304, 9.948, 18.343], [-2.651, 9.152, 15.031], [-4.845, 6.863, 15.03], [-1.756, 6.099, 15.031], [-7.041, 4.582, 15.024], [-3.952, 3.811, 15.014], [-0.876, 3.04, 15.016], [-9.252, 2.292, 15.03], [-6.161, 1.539, 15.014], [-3.086, 0.762, 14.997], [-0.012, -0.009, 15.017], [-8.368, -0.753, 15.031], [-5.291, -1.512, 15.015], [-2.217, -2.289, 15.017], [-7.487, -3.812, 15.03], [-4.411, -4.572, 15.025], [-6.608, -6.871, 15.025], [-11.011, 1.779, 13.33], [-4.405, 8.645, 13.33], [-10.13, -1.27, 13.333], [-6.606, 6.359, 13.33], [-3.52, 5.596, 13.329], [-9.247, -4.321, 13.329], [-8.807, 4.069, 13.33], [-5.723, 3.31, 13.324], [-2.64, 2.544, 13.318], [-8.367, -7.376, 13.325], [-7.929, 1.02, 13.329], [-4.847, 0.258, 13.318], [-1.763, -0.511, 13.319], [-7.049, -2.031, 13.329], [-3.967, -2.795, 13.325], [-6.167, -5.084, 13.33], [-9.69, 0.507, 12.288], [-3.082, 7.374, 12.288], [-8.81, -2.542, 12.288], [-5.284, 5.088, 12.286], [-2.2, 4.324, 12.284], [-7.927, -5.595, 12.286], [-7.488, 2.798, 12.286], [-4.404, 2.036, 12.28], [-1.32, 1.269, 12.28], [-10.569, 3.557, 12.286], [-6.61, -0.254, 12.284], [-3.526, -1.019, 12.28], [-3.963, 10.421, 12.284], [-5.729, -3.306, 12.286], [-6.167, 8.136, 12.286], [-8.368, 5.848, 12.288], [-2.642, 9.154, 11.015], [-4.844, 6.867, 11.014], [-1.761, 6.105, 11.014], [-7.047, 4.579, 11.014], [-3.963, 3.818, 11.012], [-0.879, 3.053, 11.012], [-9.249, 2.289, 11.014], [-6.168, 1.528, 11.012], [-3.083, 0.764, 11.01], [0.001, -0.0, 11.012], [-8.37, -0.761, 11.014], [-5.288, -1.525, 11.012], [-2.203, -2.289, 11.012], [-7.488, -3.813, 11.014], [-4.405, -4.576, 11.014], [-6.606, -6.864, 11.014], [-11.01, 1.78, 9.741], [-4.404, 8.645, 9.741], [-10.129, -1.271, 9.741], [-6.606, 6.357, 9.741], [-3.523, 5.594, 9.741], [-9.249, -4.323, 9.741], [-8.808, 4.068, 9.741], [-5.725, 3.306, 9.741], [-2.642, 2.543, 9.741], [-8.368, -7.374, 9.741], [-7.927, 1.017, 9.741], [-4.844, 0.254, 9.741], [-1.762, -0.508, 9.741], [-7.047, -2.034, 9.741], [-3.964, -2.797, 9.741], [-6.166, -5.085, 9.741], [-9.689, 0.508, 8.698], [-3.083, 7.374, 8.698], [-8.808, -2.543, 8.698], [-5.285, 5.085, 8.698], [-2.202, 4.323, 8.698], [-7.927, -5.594, 8.698], [-7.487, 2.797, 8.698], [-4.404, 2.034, 8.698], [-1.321, 1.271, 8.698], [-10.57, 3.56, 8.698], [-6.606, -0.254, 8.698], [-3.523, -1.017, 8.698], [-3.964, 10.425, 8.698], [-5.725, -3.306, 8.698], [-6.166, 8.137, 8.698], [-8.368, 5.848, 8.698], [-2.642, 9.154, 7.0], [-4.844, 6.865, 7.0], [-1.762, 6.102, 7.0], [-7.047, 4.577, 7.0], [-3.964, 3.814, 7.0], [-0.881, 3.051, 7.0], [-9.249, 2.288, 7.0], [-6.166, 1.526, 7.0], [-3.083, 0.763, 7.0], [0.0, 0.0, 7.0], [-8.368, -0.763, 7.0], [-5.285, -1.526, 7.0], [-2.202, -2.288, 7.0], [-7.487, -3.814, 7.0], [-4.404, -4.577, 7.0], [-6.606, -6.865, 7.0]]}, "structure_after_dft": {"cell_A": [[-3.523, 12.205, 0.0], [-8.808, -9.154, 0.0], [0.0, 0.0, 27.843]], "symbols": ["Pt", "S", "S", "Pt", "S", "S", "Pt", "S", "S", "Pt", "S", "S", "Pt", "S", "S", "Pt", "S", "S", "Pt", "S", "S", "Pt", "S", "S", "Pt", "S", "S", "Pt", "S", "S", "Pt", "S", "S", "Pt", "S", "S", "Pt", "S", "S", "Cl", "Cl", "Cl", "Cl", "Cl", "Cl", "Cl", "Cl", "Cl", "Cl", "Cl", "Cl", "Cl", "Cl", "Cl", "Cl", "Ti", "Ti", "Ti", "Ti", "Ti", "Ti", "Ti", "Ti", "Ti", "Ti", "Ti", "Ti", "Ti", "Ti", "Ti", "Ti", "C", "C", "C", "C", "C", "C", "C", "C", "C", "C", "C", "C", "C", "C", "C", "C", "Ti", "Ti", "Ti", "Ti", "Ti", "Ti", "Ti", "Ti", "Ti", "Ti", "Ti", "Ti", "Ti", "Ti", "Ti", "Ti", "C", "C", "C", "C", "C", "C", "C", "C", "C", "C", "C", "C", "C", "C", "C", "C", "Ti", "Ti", "Ti", "Ti", "Ti", "Ti", "Ti", "Ti", "Ti", "Ti", "Ti", "Ti", "Ti", "Ti", "Ti", "Ti", "Cl", "Cl", "Cl", "Cl", "Cl", "Cl", "Cl", "Cl", "Cl", "Cl", "Cl", "Cl", "Cl", "Cl", "Cl", "Cl"], "positions_A": [[-11.84, -6.319, 19.591], [-11.84, -4.281, 20.831], [-10.083, -5.299, 18.341], [-13.6, -3.269, 19.578], [-13.595, -1.237, 20.826], [-11.838, -2.25, 18.332], [-15.356, -0.22, 19.579], [-15.355, 1.81, 20.834], [-13.589, 0.803, 18.34], [-10.077, -3.268, 19.582], [-10.075, -1.236, 20.83], [-8.315, -2.255, 18.332], [-11.834, -0.218, 19.582], [-11.83, 1.816, 20.83], [-10.072, 0.796, 18.332], [-13.594, 2.835, 19.59], [-13.595, 4.872, 20.834], [-11.837, 3.856, 18.337], [-8.314, -0.222, 19.583], [-8.317, 1.813, 20.827], [-6.552, 0.788, 18.342], [-10.074, 2.833, 19.576], [-10.072, 4.87, 20.819], [-8.315, 3.845, 18.325], [-11.837, 5.888, 19.578], [-11.836, 7.921, 20.825], [-10.077, 6.904, 18.323], [-4.789, -0.222, 19.591], [-4.796, 1.815, 20.836], [-3.028, 0.799, 18.355], [-6.555, 2.83, 19.581], [-6.556, 4.868, 20.82], [-4.795, 3.846, 18.34], [-8.313, 5.884, 19.567], [-8.312, 7.914, 20.819], [-6.548, 6.902, 18.324], [-10.074, 8.933, 19.576], [-10.078, 10.962, 20.831], [-8.307, 9.95, 18.339], [-2.648, 9.151, 15.001], [-4.843, 6.865, 14.999], [-1.756, 6.098, 14.999], [-7.039, 4.58, 14.998], [-3.951, 3.812, 14.982], [-0.876, 3.04, 14.984], [-9.248, 2.29, 14.999], [-6.159, 1.536, 14.982], [-3.084, 0.762, 14.968], [-0.008, -0.01, 14.985], [-8.367, -0.755, 14.999], [-5.291, -1.514, 14.983], [-2.214, -2.288, 14.985], [-7.487, -3.814, 14.999], [-4.409, -4.573, 15.0], [-6.607, -6.872, 15.0], [-11.011, 1.778, 13.301], [-4.405, 8.645, 13.301], [-10.129, -1.271, 13.304], [-6.606, 6.358, 13.303], [-3.521, 5.595, 13.3], [-9.247, -4.323, 13.301], [-8.807, 4.068, 13.303], [-5.723, 3.308, 13.296], [-2.64, 2.542, 13.29], [-8.367, -7.377, 13.298], [-7.927, 1.019, 13.3], [-4.846, 0.256, 13.29], [-1.763, -0.51, 13.291], [-7.048, -2.032, 13.301], [-3.967, -2.796, 13.298], [-6.166, -5.086, 13.304], [-9.689, 0.508, 12.277], [-3.082, 7.375, 12.277], [-8.809, -2.542, 12.277], [-5.284, 5.089, 12.275], [-2.2, 4.325, 12.273], [-7.926, -5.595, 12.276], [-7.487, 2.799, 12.275], [-4.404, 2.037, 12.268], [-1.319, 1.27, 12.269], [-10.568, 3.558, 12.276], [-6.609, -0.254, 12.273], [-3.525, -1.018, 12.269], [-3.963, 10.422, 12.274], [-5.728, -3.306, 12.276], [-6.167, 8.136, 12.276], [-8.368, 5.849, 12.279], [-2.642, 9.153, 11.012], [-4.844, 6.866, 11.012], [-1.761, 6.103, 11.012], [-7.047, 4.578, 11.012], [-3.963, 3.816, 11.009], [-0.879, 3.052, 11.009], [-9.248, 2.288, 11.012], [-6.167, 1.527, 11.009], [-3.083, 0.763, 11.007], [0.002, -0.001, 11.009], [-8.369, -0.763, 11.012], [-5.286, -1.526, 11.009], [-2.202, -2.29, 11.01], [-7.487, -3.814, 11.012], [-4.405, -4.578, 11.012], [-6.605, -6.866, 11.012], [-11.01, 1.78, 9.745], [-4.404, 8.645, 9.745], [-10.129, -1.271, 9.745], [-6.606, 6.357, 9.745], [-3.523, 5.594, 9.745], [-9.249, -4.323, 9.745], [-8.808, 4.068, 9.745], [-5.725, 3.306, 9.745], [-2.642, 2.543, 9.745], [-8.368, -7.374, 9.745], [-7.927, 1.017, 9.745], [-4.844, 0.254, 9.745], [-1.762, -0.508, 9.745], [-7.047, -2.034, 9.745], [-3.964, -2.797, 9.745], [-6.166, -5.085, 9.745], [-9.689, 0.508, 8.722], [-3.083, 7.374, 8.722], [-8.808, -2.543, 8.722], [-5.285, 5.085, 8.722], [-2.202, 4.323, 8.722], [-7.927, -5.594, 8.722], [-7.487, 2.797, 8.722], [-4.404, 2.034, 8.722], [-1.321, 1.271, 8.722], [-10.57, 3.56, 8.722], [-6.606, -0.254, 8.722], [-3.523, -1.017, 8.722], [-3.964, 10.425, 8.722], [-5.725, -3.306, 8.722], [-6.166, 8.137, 8.722], [-8.368, 5.848, 8.722], [-2.642, 9.154, 7.027], [-4.844, 6.865, 7.027], [-1.762, 6.102, 7.027], [-7.047, 4.577, 7.027], [-3.964, 3.814, 7.027], [-0.881, 3.051, 7.027], [-9.249, 2.288, 7.027], [-6.166, 1.526, 7.027], [-3.083, 0.763, 7.027], [0.0, 0.0, 7.027], [-8.368, -0.763, 7.027], [-5.285, -1.526, 7.027], [-2.202, -2.288, 7.027], [-7.487, -3.814, 7.027], [-4.404, -4.577, 7.027], [-6.606, -6.865, 7.027]]}}], "run_times": ["starting structure from the learned potential PET-MAD (151 atoms): 46 s on 16 vCPUs (AMD EPYC).", "r²SCAN+rVV10 relaxation in our DFT code (151 atoms): 371 s on 60 vCPUs (AMD EPYC).", "r²SCAN+rVV10 single point in our DFT code (151 atoms): 210 s on 60 vCPUs (AMD EPYC).", "r²SCAN+rVV10 single points on the whole and its two parts in our DFT code (151 atoms): 184 s on 60 vCPUs (Intel Xeon)."]}